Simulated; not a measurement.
{"formula": "Ba2Tb2Mn4O11", "space_group": "Ibam", "property": "orbital make-up of the electronic states", "method": {"name": "r²SCAN+U (U = 1.7 eV on Mn), with Löwdin's projections of the states", "program": "our DFT code", "known_error": "In our tests on eleven compounds of Cr to Ni, VASP's U, which acts on other orbitals than our DFT code's, gave the d states 1 to 9 points more of the valence edge, in one made the lowest empty state another band's, and moved the d states' centre up by up to 0.4 eV and the anion's p down by up to 0.6 in the five where those were compared, while another choice of orbitals often changes a share by 10 to 60% of itself."}, "notes": ["Our DFT code projects the states on free atoms' orbitals, made orthogonal by Löwdin's method, and our own script averages over energy, so counts and shares are approximate.", "A shell's centre is the mean energy of the middle 80% of its filled states, over all its element's atoms, and its marks are the means around their 10% and 90% points. Its count includes its share of the bonds, so a formally empty shell has one too.", "What a shell has below the lowest energy that is counted, as in the 2s bands of N, O and F, is left out, so its count can be short.", "Energies are from the valence-band top, and states are counted down to −12 eV, or −17 for Ba 5p. A shell may have gaps between its marks, so its centre is a mean and needn't be a level. Weight in a distant band can pull a mark far out, and the centre too.", "The U lowers the filled states of the shell that it acts on and raises the empty ones, so these figures depend on its size.", "The shares of the highest filled and the lowest empty state are means over any states that are degenerate with them. Those within 0.3 eV can differ, since a flatter band nearby can outweigh that state.", "The rest of the states lies in shells that aren't named, such as most elements' outer s, or in no orbital, as between the atoms. Most metals' empty p shells aren't projected on, so their neighbours' counts and shares take in part of that weight.", "The empty d shell of Ba is projected on for the shares, and not for the counts.", "The d shells of Ba and Tb are wide enough to take in part of the neighbours' states, so their weight in the filled states can be too high.", "These states are calculated without spin–orbit coupling, which would split Ba 5p.", "The remaining notes are on the crystal's structure and ground state.", "Tb is calculated as trivalent, with its 4f electrons held in the core, so their moment and levels are left out. Its PAW file is pslibrary's, regenerated with an added f projector that was set by agreement with VASP.", "Tb's filled 4f level can really lie above the anions' bands, and narrow the gap greatly.", "In our tests on oxides, the gap in r²SCAN with a U missed measured ones by 0.5 eV on average, and was about as often too wide as too narrow.", "r²SCAN+U can choose the wrong magnetic order, or give one to a crystal that really has none."], "caution": "The crystal's structure or ground state is in some doubt; see the notes after the results.", "values": {"filled_shells": {"Ba 5p": {"electrons_per_atom": 5.9, "centre_eV": -11.42, "lower_mark_eV": -11.8, "upper_mark_eV": -10.0}, "Tb 5d": {"electrons_per_atom": 1.2, "centre_eV": -3.65, "lower_mark_eV": -5.8, "upper_mark_eV": -1.7}, "Mn 3d": {"electrons_per_atom": 4.9, "centre_eV": -3.82, "lower_mark_eV": -5.8, "upper_mark_eV": -1.2}, "O 2p": {"electrons_per_atom": 5.1, "centre_eV": -3.13, "lower_mark_eV": -5.6, "upper_mark_eV": -1.3}}, "shares_within_0.3_eV_of_the_valence_band_top_percent": {"O 2p": 54, "Mn 3d": 40, "Tb 5d": 1, "the rest": 4}, "shares_within_0.3_eV_of_the_conduction_band_bottom_percent": {"Mn 3d": 61, "O 2p": 28, "Tb 5d": 2, "the rest": 9}, "shares_of_the_highest_filled_state_percent": {"O 2p": 57, "Mn 3d": 38, "Tb 5d": 1, "the rest": 4}, "shares_of_the_lowest_empty_state_percent": {"Mn 3d": 67, "O 2p": 22, "Tb 5d": 1, "Ba 5d": 1, "the rest": 10}}, "structure": {"cell": {"a": 8.189, "b": 15.297, "c": 7.551}, "sites": [["Ba", "8j", 0.2482, 0.2481, 0], ["Tb", "8j", 0.2243, 0.9948, 0], ["Mn", "8g", 0, 0.1248, 0.25], ["Mn", "8g", 0, 0.3881, 0.25], ["O", "4a", 0, 0, 0.25], ["O", "8g", 0, 0.2481, 0.25], ["O", "8j", 0.0276, 0.8837, 0], ["O", "8j", 0.0432, 0.4062, 0], ["O", "16k", 0.2294, 0.4007, 0.2825]], "relaxed_in": "r²SCAN+U (U = 1.7 eV on Mn)", "starting_structure": "a calculated one from the Materials Project"}, "ground_state": {"method": "r²SCAN+U", "program": "our DFT code", "energy_above_hull_meV_per_atom": 3, "magnetic_order_without_4f_moments": "antiferromagnetic"}, "notes_on_the_results": {"notes": ["The highest energy at which Ba 5p holds most of the states is −10.98 eV, and the next band begins 4.25 eV above that.", "The remaining notes are on the crystal's structure and ground state.", "The electrons with a U may settle in several states, and this is the lowest that a search found in this cell."]}, "run_times": {"this_property": ["Our DFT code, r²SCAN+U single point with density of states, 2 runs (38 atoms, 4×4×4 k-mesh, 8×8×8 k-mesh for the density of states, spin-polarised): 4.3 to 5.1 min each on 16 vCPUs (AMD EPYC).", "Of these, the runs added for the analysis of the shells (methods run: r²SCAN+U) used 81 vCPU-minutes.", "Of these, the runs added for the analysis of the band edges (methods run: r²SCAN+U) used 69 vCPU-minutes.", "A calculation may also rest on runs that weren't added for it."]}}